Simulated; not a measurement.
{"formula": "Ta2CoAl3", "space_group": "R-3m", "property": "magnetic ground state among collinear orders", "method": {"name": "r²SCAN", "program": "dft", "known_error": "On metals of V to Ni other than oxides and halides in our tests, it told rightly whether a magnet has a net moment or is an antiferromagnet in 82 of 96, made strong magnets' net moments 14% too large on average, and gave moments to 13 of 22 that have no magnetic order. Its competing phases and elements may have used any of our builds. Put on one zero, their energies agreed within 0.13 meV per atom in nine of ten, but about one magnetic run in fifty ended in another state."}, "notes": ["The moments are spins alone, and a site's is that within a sphere whose radius is about 0.4 of its atom's shortest bond.", "The values with spin–orbit coupling rest on a further run, with no atom moved and the spins started along c. All the others leave it out.", "Plain r²SCAN's moments in the antiferromagnetic metals that we tested were about right where the measured ones are large, but 1 to 2 μB too high where those are about 2 μB or less. Plain r²SCAN also gives moments, small or large, to many metals that have no magnetic order."], "caution": "Some of these results are doubtful; see the notes after them.", "values": {"magnetic_order": "antiferromagnetic", "kind_of_order_is_decided_in_this_method": true, "net_moment_μB_per_formula_unit": 0.0, "site_moments_μB": {"Ta": [0.15, -0.15], "Co": [1.16, -1.16]}, "with_spin_orbit": {"sizes_of_spin_moments_μB": {"Ta": 0.15, "Co": 1.16}}, "without_it_on_the_same_k_points": {"sizes_of_spin_moments_μB": {"Ta": 0.15, "Co": 1.16}}, "list_of_orders": [{"order": "the ground state's order (spins opposed in all of the Co–Co pairs at 4.92 Å)", "energy_meV_per_magnetic_atom": -43}, {"order": "parallel spins", "energy_meV_per_magnetic_atom": 0}, {"order": "spins opposed in 2/3 of the Co–Co pairs at 4.92 Å (0.7 μB on Co)", "energy_meV_per_magnetic_atom": 29}, {"order": "spins opposed in 1/3 of the Co–Co pairs at 4.92 Å (0.9 μB on Co)", "energy_meV_per_magnetic_atom": 40}]}, "structure": {"cell": {"a": 5.052, "c": 11.915}, "sites": [["Ta", "6c", 0, 0, 0.377], ["Co", "3a", 0, 0, 0], ["Al", "9d", 0.5, 0, 0.5]], "relaxed_in": "r²SCAN", "starting_structure": "a calculated one, made by putting other elements into a structure from the Materials Project or the Crystallography Open Database and relaxing it with the learned potential PET-OMat"}, "ground_state": {"method": "r²SCAN", "program": "dft", "energy_above_hull_meV_per_atom": 0}, "notes_on_the_results": {"notes": ["By their coarse meshes of k-points, the list's energies can be several meV off.", "Spins are opposed in all of the Co–Co pairs at 4.93 Å and in none at 5.05 Å. The spins form alternating (001) layers, 4.0 Å apart.", "This is the lowest state found from five collinear starts. The list's distances and energies, per Co, are from rougher runs with fewer k-points, on the structure relaxed from parallel spins. With the two compared states relaxed and with the full k-points, this state lies 48 meV per Co below parallel spins. The list leaves out the state without moments, which lies at +48."]}}